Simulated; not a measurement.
{"material": "amorphous Sc₀.₆Ti₀.₄O₁.₇ on Ge", "family": "amorphous insulators on silicon, germanium and other cubic channels", "design": {"channel": "Ge", "host": "Sc", "guest": "Ti", "share": 0.4, "nitrogen": 0}, "what": "one cell of amorphous Sc₀.₆Ti₀.₄O₁.₇", "formula": "Sc24Ti16O68", "method": "Quenched from the melt with the learned potential PET-MAD, which also gave the vibrations, and relaxed with its cell in r²SCAN (our DFT code). The gap with vibrations is from one snapshot, so its difference from the gap at rest is noisy. A gap is at Γ. It passes over one filled level for every 20 anions, and up to as many empty ones that are spread over fewer than ten atoms. The optical permittivity is from r²SCAN in VASP.", "check_against_measurements": {"summary": "This method failed its check, against internal photoemission from one group on 12 channels and photoemission from seven groups on silicon. Between channels, a change in the insulator's conduction edge over the channel's valence edge was 0.68 eV off (root mean square), where 0.5 was allowed and predicting no change gives 0.70. A change of insulator was 0.69 eV off for electrons, against 0.64, and 0.87 for holes, against 0.92. Without silica, both were about twice as far off as predicting no change. Against internal photoemission, the conduction edges of insulators other than silica lay 0.5 eV too low on silicon, on average, and 0.5 eV too high on germanium. Barriers for holes were 0.7 eV too high on average, and Al₂O₃'s and HfO₂'s on silicon 0.9 to 2.3 eV too high. Nine of the alloy channels weren't compared, SiGe among them. The channel's gap, which the barrier for electrons subtracts, is unchecked, as are the density, the permittivity and the bonds.", "properties": {}}, "caveats": ["By our own rule, a cell is partly crystallised if its cations' strongest Bragg peak is over half a perfect crystal's. Glassy ones have 0.15 to 0.4 of it, and some lie between.", "The hybrid's gaps of these glasses can miss those of real films by about 2 eV either way. Silica's is 9.9 eV against a measured 8.9 (Afanas'ev and Stesmans, 2000)."], "quench_ps": 14.4, "partly_crystallised": false, "density_g_cm3": 3.449, "optical_permittivity_zz": 4.27, "gap_ev": {"r2scan": 3.737, "hse06": 4.985, "dielectric_dependent_pbe0": 5.6, "dielectric_dependent_pbe0_with_vibrations": 5.269}, "cations": {"Sc": {"anions_around": 5.958, "median_bond_angstrom": 2.12}, "Ti": {"anions_around": 5.062, "median_bond_angstrom": 1.907}}, "largest_force_left_ev_angstrom": 0.042, "structure_from_learned_potential": {"lattice_angstrom": [[11.221, 0.0, 0.0], [0.0, 11.221, 0.0], [0.0, 0.0, 11.221]], "sites_fractional": [["O", 0.1659, 0.4732, 0.597], ["Sc", 0.6497, 0.6123, 0.8622], ["O", 0.7347, 0.5689, 0.4845], ["O", 0.0964, 0.9716, 0.0252], ["Sc", 0.4684, 0.0172, 0.7003], ["Sc", 0.2505, 0.4983, 0.7656], ["O", 0.6584, 0.9963, 0.7241], ["O", 0.7717, 0.8007, 0.6255], ["Sc", 0.2693, 0.2526, 0.2281], ["O", 0.0776, 0.5875, 0.816], ["O", 0.4558, 0.2227, 0.278], ["Ti", 0.4239, 0.7216, 0.7567], ["Sc", 0.6707, 0.9275, 0.5355], ["O", 0.0959, 0.2098, 0.0953], ["O", 0.5109, 0.3285, 0.8754], ["O", 0.2747, 0.8251, 0.0474], ["Sc", 0.4894, 0.3984, 0.333], ["Sc", 0.9344, 0.4762, 0.8531], ["O", 0.4016, 0.1246, 0.8401], ["O", 0.7331, 0.921, 0.9672], ["O", 0.2786, 0.2572, 0.5434], ["O", 0.3635, 0.88, 0.7861], ["O", 0.1739, 0.6131, 0.411], ["O", 0.4053, 0.0197, 0.0438], ["O", 0.9023, 0.4454, 0.3235], ["Sc", 0.0053, 0.0264, 0.8511], ["Ti", 0.9302, 0.8692, 0.5965], ["O", 0.8299, 0.9323, 0.2194], ["O", 0.8168, 0.2563, 0.4819], ["O", 0.5991, 0.7744, 0.8168], ["O", 0.5224, 0.1785, 0.6338], ["O", 0.0015, 0.7385, 0.9942], ["O", 0.2675, 0.4531, 0.9367], ["Sc", 0.4535, 0.7884, 0.4458], ["Ti", 0.7265, 0.8814, 0.8117], ["Ti", 0.9315, 0.9466, 0.3435], ["O", 0.6276, 0.822, 0.3956], ["O", 0.2415, 0.074, 0.2231], ["O", 0.5365, 0.7519, 0.151], ["O", 0.7367, 0.2557, 0.6895], ["Ti", 0.098, 0.0593, 0.169], ["O", 0.1207, 0.3005, 0.3233], ["Sc", 0.4029, 0.8775, 0.1669], ["Ti", 0.1873, 0.3627, 0.4722], ["O", 0.616, 0.5336, 0.0202], ["O", 0.0704, 0.888, 0.233], ["O", 0.8401, 0.6392, 0.833], ["O", 0.349, 0.2686, 0.0548], ["Ti", 0.5849, 0.5886, 0.1635], ["Sc", 0.1928, 0.2834, 0.9392], ["O", 0.4947, 0.9189, 0.5615], ["Ti", 0.5303, 0.0799, 0.3135], ["Sc", 0.3973, 0.2854, 0.7001], ["Sc", 0.1451, 0.6452, 0.5805], ["O", 0.738, 0.6554, 0.2264], ["O", 0.628, 0.158, 0.9896], ["Sc", 0.8131, 0.6109, 0.6396], ["Ti", 0.7716, 0.5285, 0.333], ["O", 0.811, 0.3617, 0.9394], ["Sc", 0.4326, 0.4547, 0.983], ["O", 0.6117, 0.0065, 0.1915], ["O", 0.9008, 0.8855, 0.7867], ["Ti", 0.9016, 0.2849, 0.6278], ["Ti", 0.0064, 0.7334, 0.8333], ["O", 0.4323, 0.5104, 0.1639], ["O", 0.8562, 0.2315, 0.1719], ["O", 0.308, 0.4039, 0.3432], ["Ti", 0.4603, 0.1612, 0.9831], ["Sc", 0.5418, 0.5299, 0.5696], ["O", 0.2264, 0.307, 0.7626], ["O", 0.1632, 0.1061, 0.8527], ["Sc", 0.7525, 0.0549, 0.0792], ["O", 0.9984, 0.0891, 0.3125], ["O", 0.5765, 0.3615, 0.4871], ["O", 0.3355, 0.7657, 0.3028], ["Sc", 0.2666, 0.9661, 0.9263], ["Sc", 0.3044, 0.5839, 0.288], ["Ti", 0.2136, 0.9009, 0.6666], ["Sc", 0.1589, 0.7819, 0.3557], ["Sc", 0.944, 0.2709, 0.3421], ["Sc", 0.68, 0.2744, 0.8597], ["O", 0.9847, 0.7122, 0.6419], ["O", 0.4667, 0.579, 0.3971], ["O", 0.4083, 0.4536, 0.6661], ["O", 0.1577, 0.6744, 0.1914], ["Sc", 0.6812, 0.8291, 0.232], ["O", 0.062, 0.9755, 0.6372], ["O", 0.4832, 0.6953, 0.6086], ["Ti", 0.6538, 0.2315, 0.5436], ["O", 0.6355, 0.0969, 0.441], ["O", 0.1301, 0.8556, 0.8183], ["O", 0.0354, 0.3675, 0.9503], ["O", 0.8479, 0.9752, 0.4887], ["Sc", 0.1471, 0.1698, 0.6619], ["O", 0.8899, 0.1198, 0.9644], ["O", 0.6628, 0.5353, 0.7082], ["O", 0.2298, 0.8154, 0.529], ["O", 0.645, 0.4523, 0.258], ["Ti", 0.9261, 0.2635, 0.0315], ["O", 0.9965, 0.8213, 0.4414], ["O", 0.9048, 0.4422, 0.6797], ["Ti", 0.1179, 0.7933, 0.0936], ["O", 0.2706, 0.6749, 0.7126], ["O", 0.4525, 0.5999, 0.8615], ["O", 0.9698, 0.1799, 0.7321], ["O", 0.2838, 0.0419, 0.6425], ["O", 0.0439, 0.2739, 0.5334], ["O", 0.4286, 0.9635, 0.3316]]}, "structure_after_r2scan": {"lattice_angstrom": [[11.205, 0.097, 0.026], [0.097, 11.266, -0.052], [0.026, -0.052, 11.185]], "sites_fractional": [["O", 0.1664, 0.4768, 0.5912], ["Sc", 0.6469, 0.6175, 0.8646], ["O", 0.7225, 0.5744, 0.489], ["O", 0.1009, 0.9745, 0.0224], ["Sc", 0.4686, 0.0169, 0.7004], ["Sc", 0.2423, 0.501, 0.7647], ["O", 0.6588, 0.9938, 0.718], ["O", 0.7715, 0.7996, 0.6254], ["Sc", 0.2689, 0.25, 0.2276], ["O", 0.073, 0.5881, 0.8162], ["O", 0.4571, 0.2183, 0.2741], ["Ti", 0.4208, 0.7218, 0.7577], ["Sc", 0.6685, 0.9229, 0.53], ["O", 0.1015, 0.2131, 0.095], ["O", 0.5065, 0.3265, 0.8763], ["O", 0.2808, 0.8295, 0.0443], ["Sc", 0.4898, 0.3935, 0.334], ["Sc", 0.9309, 0.4815, 0.8586], ["O", 0.3969, 0.1231, 0.8432], ["O", 0.7374, 0.9093, 0.957], ["O", 0.2802, 0.255, 0.5466], ["O", 0.363, 0.8809, 0.7842], ["O", 0.1759, 0.6193, 0.4026], ["O", 0.4045, 0.0227, 0.0462], ["O", 0.9088, 0.4543, 0.3586], ["Sc", 0.0022, 0.0291, 0.8594], ["Ti", 0.9337, 0.8702, 0.5923], ["O", 0.8278, 0.9246, 0.2162], ["O", 0.8162, 0.2497, 0.488], ["O", 0.5955, 0.7769, 0.8086], ["O", 0.5206, 0.1775, 0.6378], ["O", 0.0024, 0.748, 0.9899], ["O", 0.2668, 0.456, 0.9351], ["Sc", 0.4461, 0.7882, 0.4491], ["Ti", 0.7275, 0.874, 0.7968], ["Ti", 0.9313, 0.9457, 0.3376], ["O", 0.6216, 0.8164, 0.3936], ["O", 0.2361, 0.075, 0.2276], ["O", 0.5461, 0.7421, 0.1444], ["O", 0.7328, 0.2563, 0.6935], ["Ti", 0.0955, 0.0636, 0.1666], ["O", 0.1219, 0.2933, 0.3289], ["Sc", 0.4133, 0.8741, 0.1628], ["Ti", 0.189, 0.3588, 0.4737], ["O", 0.6226, 0.5234, 0.0165], ["O", 0.0721, 0.8909, 0.2281], ["O", 0.8361, 0.6467, 0.8322], ["O", 0.3474, 0.2712, 0.0553], ["Ti", 0.5933, 0.5787, 0.1615], ["Sc", 0.1921, 0.2882, 0.9413], ["O", 0.4925, 0.9203, 0.5596], ["Ti", 0.5279, 0.074, 0.3111], ["Sc", 0.3976, 0.2882, 0.7064], ["Sc", 0.1478, 0.6482, 0.5716], ["O", 0.7449, 0.6462, 0.2289], ["O", 0.6276, 0.1542, 0.9878], ["Sc", 0.8118, 0.6095, 0.6413], ["Ti", 0.7712, 0.526, 0.3427], ["O", 0.8121, 0.36, 0.9383], ["Sc", 0.4315, 0.4583, 0.9816], ["O", 0.6053, 0.9916, 0.1872], ["O", 0.9043, 0.8899, 0.7786], ["Ti", 0.8981, 0.2838, 0.6343], ["Ti", 0.0074, 0.7385, 0.8293], ["O", 0.4394, 0.5067, 0.1637], ["O", 0.8711, 0.2774, 0.1826], ["O", 0.3066, 0.4013, 0.3402], ["Ti", 0.4585, 0.1618, 0.9852], ["Sc", 0.5397, 0.5289, 0.5721], ["O", 0.2225, 0.3097, 0.7635], ["O", 0.1588, 0.1091, 0.8521], ["Sc", 0.7457, 0.0361, 0.0684], ["O", 0.9853, 0.0916, 0.3033], ["O", 0.5761, 0.3577, 0.4898], ["O", 0.3437, 0.7626, 0.2965], ["Sc", 0.2695, 0.9713, 0.9244], ["Sc", 0.3081, 0.5818, 0.2854], ["Ti", 0.2144, 0.9016, 0.6626], ["Sc", 0.1658, 0.7871, 0.3481], ["Sc", 0.9462, 0.2768, 0.3523], ["Sc", 0.6779, 0.2766, 0.8638], ["O", 0.9863, 0.7125, 0.6374], ["O", 0.461, 0.5707, 0.4011], ["O", 0.4069, 0.4554, 0.6724], ["O", 0.1636, 0.6786, 0.1838], ["Sc", 0.6847, 0.8176, 0.2332], ["O", 0.0635, 0.9737, 0.6284], ["O", 0.4802, 0.6951, 0.6086], ["Ti", 0.6521, 0.227, 0.5457], ["O", 0.6318, 0.0931, 0.4402], ["O", 0.1305, 0.8581, 0.8146], ["O", 0.0348, 0.3746, 0.9558], ["O", 0.8452, 0.9692, 0.4836], ["Sc", 0.1463, 0.1709, 0.6666], ["O", 0.8919, 0.117, 0.9866], ["O", 0.6614, 0.5366, 0.712], ["O", 0.2416, 0.8158, 0.5228], ["O", 0.6484, 0.4476, 0.2635], ["Ti", 0.9271, 0.2721, 0.0372], ["O", 0.0045, 0.8251, 0.4374], ["O", 0.9009, 0.4415, 0.6859], ["Ti", 0.1229, 0.7972, 0.0881], ["O", 0.2673, 0.6756, 0.7117], ["O", 0.4534, 0.606, 0.8682], ["O", 0.9657, 0.1773, 0.7375], ["O", 0.2826, 0.0421, 0.645], ["O", 0.0432, 0.276, 0.5411], ["O", 0.4219, 0.9645, 0.3292]]}, "run_times": ["r²SCAN and HSE06 on the channel's crystal in our DFT code (8 atoms): 44 s on 16 vCPUs (Intel Xeon).", "melt, quench and vibrations of the glass with PET-MAD, 6 runs (108 atoms): 1,281 to 2,616 s each on 4 vCPUs (AMD EPYC, Intel Xeon).", "r²SCAN relaxation of the glass in our DFT code, 6 runs (108 atoms): 129 to 663 s each on 16 vCPUs (AMD EPYC, Intel Xeon).", "levels of the glass in our DFT code, once with HSE06 and twice with dielectric-dependent PBE0, 6 runs (108 atoms): 391 to 522 s each on 16 vCPUs (AMD EPYC, Intel Xeon).", "melt and quench of the insulator on the channel with PET-MAD, 10 runs (231 atoms): 575 to 1,794 s each on 16 vCPUs (AMD EPYC, Intel Xeon).", "r²SCAN relaxation of the stack in our DFT code, 10 runs (231 atoms): 480 to 847 s each on 16 vCPUs (Intel Xeon)."]}